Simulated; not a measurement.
{"film": "borosilicate glass with four B to 15 Si", "gas": "O₂", "method": "Plane-wave PAW DFT in VASP 6.6.1, at Γ, in fixed periodic cells with one neutral molecule or atom of the gas. The learned potential PET-MAD-S 1.6, with D3, proposed the sites and paths, and chose the optimiser's steps. It knows no spin, so it was shown N₂ in place of O₂. The search can therefore miss places where O₂ takes an electron from the film or reacts with it. Any structure here was then relaxed on r²SCAN+rVV10's own forces, with a cutoff of 400 eV and VASP's standard PAW datasets for most non-metals. Those settings also gave the vibrations, and leave multiple bonds such as N₂'s about 1% too long. Energies are single points at those structures, with more accurate datasets and a cutoff of 600 eV, in r²SCAN+rVV10, rev-vdW-DF2, PBE0-D3(BJ) and r²SCAN. The last lacks long-range dispersion, and any of them may prefer another site or path than the first's. O₂ is held in its triplet. Energies have no zero-point or thermal term, unless they say so.", "cells": "The film is modelled by 5 periodic cells, with no surface, which were chosen from 12 for a low energy and a wide gap. Each was built from chosen groups, with no dangling bond, by Wooten, Winer and Weaire's bond switching on our own rough springs, at a chosen 2.12 g/cm³, so its chemistry is assumed, and a deposited film has more defects. The learned potential PET-MAD-S 1.6 then relaxed each, with or without a brief anneal, and kept whichever of 40 or more local disturbances lowered it, and r²SCAN+rVV10 relaxed it to zero stress. This case tried 5 of them, with their atoms relaxed again in VASP.", "check_against_measurements": "This case has no verdict of its own. r²SCAN+rVV10's medians, with zero-point energy, were compared with measurements by marks that were set beforehand. For He, Ne, H₂, O₂, Ar and N₂ in plain, melt-quenched amorphous SiO₂ they're 0.07 eV from silica glass's heats of solution on average, and five bind too strongly. That passes the mark of 0.1 eV, but is 64% of their mean size, so it shows little more than that they're small. SiO₂ of ordinary density that was built by bond switching does the same.", "known_errors": "These are in r²SCAN+rVV10, with percentages of the values' mean size. A case's cells scatter by 0.12 eV (33%) on average, as a standard deviation, so a median of five is itself rough. In cells of 22 films, nearly all of light elements, eight k-points, relaxing at the final settings, or single points in a second code (our DFT code) each moved the value by at most 0.006 eV (under 2%) on average, as did eight copies of the cell with one molecule, in the learned potential. A harder search from another seed found a site more than 0.05 eV lower in 1 of 30 cells, by 0.38 eV (57% of that one).", "film_alone": {"atoms_in_a_cell": {"Si": 30, "B": 8, "O": 72}, "density_g_per_cm3": 2.19, "median_gap_at_Γ_eV": {"r²SCAN+rVV10": 6.21, "rev-vdW-DF2": 5.44, "PBE0-D3(BJ)": 8.28, "r²SCAN": 6.35}}, "definitions": "A cell's energy of solution is that of moving one molecule or atom from the vacuum to the lowest site found in that cell, and is negative where it binds. The gas has to stay whole, with no new covalent bond, though it may bind to a metal's ion, and H₂O, NH₃, HF and H₂ to any cation. The potential relaxed it from dozens of starts in each cell, and r²SCAN+rVV10 from the lowest few of those. A real film also has rare sites that cells so small lack, which could hold the first of a gas more tightly. The gas's vibrations are harmonic, with the film held. One whose force constant is negative or under 0.05 eV/Å² is listed as soft, and is raised to that wherever it's used. The film's strain energy is that of its atoms as they stand, with the gas taken away, minus the relaxed film's. Two of the film's atoms count as bonded up to 0.33 Å beyond their covalent radii's sum, but not a metal to a metal, Si or Ge, nor two cations that only share an edge. A bond is listed as broken or made only if their distance also changes by more than 0.5 Å.", "cells_with_a_value": 5, "free_gas_in_r²SCAN+rVV10": {"bonds_Å": [1.224], "wavenumbers_per_cm": [1640]}, "median_energy_of_solution_eV": {"r²SCAN+rVV10": -0.3, "rev-vdW-DF2": -0.27, "PBE0-D3(BJ)": -0.22, "r²SCAN": -0.11}, "methods_with_dispersion_agree": {"on_the_sign": true, "spread_eV": 0.08, "as_a_percent_of_r²SCAN+rVV10's": 27}, "r²SCAN+rVV10's_median_with_the_gas's_zero-point_energy_eV": -0.29, "by_cell": {"cell 1": {"energy_above_the_free_gas_eV": {"r²SCAN+rVV10": -0.3, "rev-vdW-DF2": -0.27, "PBE0-D3(BJ)": -0.24, "r²SCAN": -0.11}, "r²SCAN+rVV10": {"zero-point_energy_above_the_free_gas's_eV": 0.01, "gas's_wavenumbers_per_cm": ["soft", 30, 40, 50, 60, 1630], "gas's_bonds_Å": [1.225], "nearest_contacts_Å": "O···O 3.15, O···O 3.27, O···O 3.32, O···O 3.37, O···O 3.44, O···O 3.45", "gas's_Bader_charge": -0.01, "gas's_share_of_its_free_spin": 1.0, "from_its_centre_to_the_untouched_film's_nearest_atom_Å": 3.38, "film's_largest_move_Å": "O 0.06", "film's_strain_energy_eV": 0.0, "film's_bonds_changed": "none", "gas's_atoms_from_its_centre_Å": "O -0.09 -0.46 0.40; O 0.09 0.46 -0.40", "film's_atoms_within_4_Å_of_that_centre": "O -2.90 1.70 0.33; O -0.08 -2.20 -2.59; O -1.58 -0.07 -3.02; O -3.32 -0.66 -0.75; O 2.39 -1.34 -2.35; O -1.33 2.64 2.18; O 0.61 3.60 0.70; O -0.70 -3.66 0.17; Si 1.45 -2.68 -2.46; B -3.60 -1.56 0.23; Si -3.79 0.90 -0.73; O 3.09 -1.97 1.53"}}, "cell 2": {"energy_above_the_free_gas_eV": {"r²SCAN+rVV10": -0.29, "rev-vdW-DF2": -0.25, "PBE0-D3(BJ)": -0.22, "r²SCAN": -0.11}, "r²SCAN+rVV10": {"zero-point_energy_above_the_free_gas's_eV": 0.02, "gas's_wavenumbers_per_cm": ["soft", 30, 60, 80, 100, 1640], "gas's_bonds_Å": [1.224], "nearest_contacts_Å": "O···B 3.00, O···O 3.11, O···O 3.11, O···O 3.16, O···O 3.21, O···O 3.25", "gas's_Bader_charge": -0.01, "gas's_share_of_its_free_spin": 0.99, "from_its_centre_to_the_untouched_film's_nearest_atom_Å": 3.13, "film's_largest_move_Å": "O 0.08", "film's_strain_energy_eV": 0.0, "film's_bonds_changed": "none", "gas's_atoms_from_its_centre_Å": "O -0.32 0.52 0.05; O 0.32 -0.52 -0.05", "film's_atoms_within_4_Å_of_that_centre": "O 0.73 0.36 -3.06; O -1.90 -2.67 0.25; O 2.23 1.92 -1.47; O 2.75 -0.32 1.89; B -0.72 -3.33 0.03; O 0.12 -3.56 1.07; Si 1.51 1.77 -2.92; O 2.61 -2.64 0.70; Si 3.52 -1.31 0.84; O 3.80 -0.66 -0.63; Si 2.19 3.21 -0.47; O 0.69 3.84 -0.55; O 2.44 2.90 1.10; O -0.44 -3.78 -1.23"}}, "cell 3": {"energy_above_the_free_gas_eV": {"r²SCAN+rVV10": -0.29, "rev-vdW-DF2": -0.27, "PBE0-D3(BJ)": -0.22, "r²SCAN": -0.1}, "r²SCAN+rVV10": {"zero-point_energy_above_the_free_gas's_eV": 0.02, "gas's_wavenumbers_per_cm": [40, 40, 50, 60, 70, 1630], "gas's_bonds_Å": [1.225], "nearest_contacts_Å": "O···B 3.16, O···O 3.19, O···O 3.19, O···O 3.29, O···O 3.41, O···O 3.42", "gas's_Bader_charge": 0.0, "gas's_share_of_its_free_spin": 1.0, "from_its_centre_to_the_untouched_film's_nearest_atom_Å": 3.22, "film's_largest_move_Å": "O 0.02", "film's_strain_energy_eV": 0.0, "film's_bonds_changed": "none", "gas's_atoms_from_its_centre_Å": "O -0.28 0.53 -0.10; O 0.28 -0.53 0.10", "film's_atoms_within_4_Å_of_that_centre": "O 1.22 0.66 2.91; O -2.88 -1.45 0.29; B 0.54 -0.47 3.26; O -0.80 -0.51 3.39; O -2.88 0.44 2.11; O -2.03 -2.19 -2.09; O 1.03 -3.13 1.81; Si -3.67 -0.14 0.83; O -3.67 0.94 -0.36; Si -2.80 -2.66 -0.75; O 2.03 -3.15 -1.22; O 1.04 -1.93 -3.31; O -1.01 3.72 1.05"}}, "cell 4": {"energy_above_the_free_gas_eV": {"r²SCAN+rVV10": -0.3, "rev-vdW-DF2": -0.28, "PBE0-D3(BJ)": -0.24, "r²SCAN": -0.11}, "r²SCAN+rVV10": {"zero-point_energy_above_the_free_gas's_eV": 0.01, "gas's_wavenumbers_per_cm": ["soft", "soft", 40, 60, 80, 1640], "gas's_bonds_Å": [1.224], "nearest_contacts_Å": "O···O 3.18, O···B 3.22, O···O 3.23, O···O 3.32, O···O 3.35, O···O 3.35", "gas's_Bader_charge": -0.01, "gas's_share_of_its_free_spin": 1.0, "from_its_centre_to_the_untouched_film's_nearest_atom_Å": 3.15, "film's_largest_move_Å": "O 0.03", "film's_strain_energy_eV": 0.0, "film's_bonds_changed": "none", "gas's_atoms_from_its_centre_Å": "O 0.08 0.23 0.56; O -0.08 -0.23 -0.56", "film's_atoms_within_4_Å_of_that_centre": "O -2.68 -1.42 0.83; O 2.21 1.66 -1.83; O 0.09 -3.17 0.99; O -3.28 1.67 -0.21; O 2.03 -1.93 2.40; O -0.64 3.21 1.91; B 0.10 2.51 2.83; B 1.43 2.63 -2.37; O 3.83 0.64 -0.05; O 1.47 2.41 2.73; O -0.70 -2.32 -3.10; Si 1.57 -3.26 1.63; O 2.24 3.25 0.38; O -2.99 -1.96 -1.74"}}, "cell 5": {"energy_above_the_free_gas_eV": {"r²SCAN+rVV10": -0.33, "rev-vdW-DF2": -0.27, "PBE0-D3(BJ)": -0.22, "r²SCAN": -0.11}, "r²SCAN+rVV10": {"zero-point_energy_above_the_free_gas's_eV": 0.02, "gas's_wavenumbers_per_cm": [30, 70, 70, 90, 90, 1640], "gas's_bonds_Å": [1.224], "nearest_contacts_Å": "O···O 3.07, O···O 3.08, O···O 3.09, O···O 3.12, O···O 3.16, O···O 3.17", "gas's_Bader_charge": -0.02, "gas's_share_of_its_free_spin": 0.99, "from_its_centre_to_the_untouched_film's_nearest_atom_Å": 3.15, "film's_largest_move_Å": "O 0.04", "film's_strain_energy_eV": 0.0, "film's_bonds_changed": "none", "gas's_atoms_from_its_centre_Å": "O -0.39 -0.34 0.33; O 0.39 0.34 -0.33", "film's_atoms_within_4_Å_of_that_centre": "O -2.36 0.28 -2.07; O 3.11 -0.48 0.83; O 0.12 -0.96 -3.11; O 1.94 -2.65 0.00; O -1.81 -2.22 -1.81; O -1.44 1.10 2.89; O 0.63 3.39 0.10; O -1.77 2.81 0.96; Si -2.99 -1.13 -1.57; O 2.91 2.09 0.41; O -3.47 -1.10 -0.04; B -1.36 -0.17 3.39; Si 3.26 -1.75 -0.17; O -0.17 -0.76 3.64; Si -2.57 1.91 2.04; O -3.55 0.80 1.39; Si -0.78 -2.28 -3.06; B 1.18 -3.75 0.25; O 3.38 -1.25 -1.70"}}}, "run_times": ["r²SCAN+rVV10 relaxation and vibrations of the free gas, in VASP (2 atoms): 442 s on 16 vCPUs (AMD EPYC).", "single points in r²SCAN+rVV10, then rev-vdW-DF2, then r²SCAN, then PBE0-D3(BJ), in VASP, 16 runs (2 to 112 atoms): 340 to 2,836 s each on 16 vCPUs (AMD EPYC, Intel Xeon).", "r²SCAN+rVV10 relaxation of the film alone, in VASP, 9 runs (110 atoms): 258 to 868 s each on 16 vCPUs (AMD EPYC, Intel Xeon).", "the search for sites and paths with the learned potential PET-MAD-S 1.6, 5 runs (112 atoms): 2,624 to 4,247 s each on 16 vCPUs (AMD EPYC).", "r²SCAN+rVV10 relaxation of the gas at a site, in VASP, 19 runs (112 atoms): 427 to 1,558 s each on 16 vCPUs (AMD EPYC, Intel Xeon).", "r²SCAN+rVV10 search for the saddle at a top, in VASP, 14 runs (112 atoms): 678 to 1,705 s each on 16 vCPUs (AMD EPYC, Intel Xeon).", "r²SCAN+rVV10 relaxations from both sides of the highest top, in VASP, 5 runs (112 atoms): 1,783 to 3,937 s each on 16 vCPUs (AMD EPYC, Intel Xeon).", "single points in r²SCAN+rVV10, in VASP, 10 runs (110 atoms): 240 to 462 s each on 16 vCPUs (AMD EPYC, Intel Xeon).", "r²SCAN+rVV10 vibrations of the gas in the held film, in VASP, 10 runs (112 atoms): 1,173 to 2,188 s each on 16 vCPUs (AMD EPYC, Intel Xeon)."]}